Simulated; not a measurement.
{"formula": "Ge2SeS", "space_group": "R3m", "property": "Seebeck coefficient against doping and temperature", "of": {"carriers": "holes"}, "method": {"name": "Boltzmann equation at a constant relaxation time, on r²SCAN's bands with spin–orbit coupling and without rVV10", "program": "The DFT code and BoltzTraP2 26.3.1", "known_error": "In our tests on 18 doped crystals with gaps under 1 eV in r²SCAN, it missed 76 measured coefficients by 24 μV/K in the median, and nine in ten by under 100. Our checks add no k-points between the lines that a note describes, so a value can occasionally be off by several times what they show, above all where many bands cross near an edge, as in a supercell."}, "notes": ["Each mass is that of one parabolic band with as many holes and the same conductivity or Seebeck coefficient. Those are of the holes alone, and count the undoped crystal's own among them.", "The values without an axis are for grains of all orientations side by side.", "While one sign of carrier conducts, the coefficient depends on how the relaxation time changes with energy, and not on its length. The second set of values has scattering in proportion to the density of states, which in doped crystals missed measurements by more, nearly always falling short, and sometimes had the wrong sign.", "The highest power factor is sought among the dopings of 10¹⁷ to 10²¹ per cm³ that give the coefficient the carriers' own sign, and leave the Fermi level within 0.5 eV of the gap.", "Doping only moves the Fermi level in the static crystal's bands, which is crude at 10²¹ per cm³. Phonon drag and polarons are left out, and whether the crystal can be so doped or so heated isn't calculated."], "caution": "Some of these results are doubtful; see the notes after them.", "values": {"net_doping_per_cm3": [1e+18, 1e+19, 1e+20, 1e+21], "seebeck_coefficient_microvolt_per_K": {"300 K": [462, 268, 98, 20], "600 K": [22, 305, 160, 39], "900 K": [-62, 59, 191, 58]}, "seebeck_coefficient_with_scattering_by_density_of_states_microvolt_per_K": {"300 K": [426, 231, null, 9], "600 K": [178, 292, 131, 19], "900 K": [99, 171, 164, 30]}, "seebeck_coefficient_by_axis_microvolt_per_K": {"a": {"300 K": [null, 280, 113, 24], "600 K": [-223, 263, 179, 47], "900 K": [-226, -111, 199, 69]}, "c": {"300 K": [null, null, 93, 17], "600 K": [230, 322, 152, 34], "900 K": [116, 194, 188, 51]}}, "conductivity_over_relaxation_time_1e18_per_ohm_m_s": {"300 K": [0.06, 0.6, 5.8, 47], "600 K": [0.24, 0.62, 5.6, 46], "900 K": [1.4, 1.5, 5.5, 46]}, "conductivity_over_relaxation_time_by_axis_1e18_per_ohm_m_s": {"a": {"300 K": [null, 0.21, 2.3, 29], "600 K": [0.17, 0.27, 2.4, 28], "900 K": [1.1, 0.98, 2.6, 28]}, "c": {"300 K": [null, null, 13, 83], "600 K": [0.4, 1.3, 12, 82], "900 K": [2.0, 2.5, 11, 80]}}, "undoped_seebeck_coefficient_microvolt_per_K": {"300 K": null, "600 K": -92, "900 K": -76}, "undoped_seebeck_coefficient_with_scattering_by_density_of_states_microvolt_per_K": {"300 K": null, "600 K": 92, "900 K": 89}, "undoped_seebeck_coefficient_by_axis_microvolt_per_K": {"a": {"300 K": -528, "600 K": -313, "900 K": -237}, "c": {"300 K": null, "600 K": 145, "900 K": 104}}, "undoped_conductivity_over_relaxation_time_1e18_per_ohm_m_s": {"300 K": 0.0024, "600 K": 0.24, "900 K": 1.4}, "undoped_conductivity_over_relaxation_time_by_axis_1e18_per_ohm_m_s": {"a": {"300 K": 0.0018, "600 K": 0.19, "900 K": 1.1}, "c": {"300 K": null, "600 K": 0.35, "900 K": 2.0}}, "undoped_carriers_of_each_sign_per_cm3": {"300 K": 1.7e+16, "600 K": 1.9e+18, "900 K": 1.2e+19}, "fermi_level_below_the_valence_band_top_eV": {"300 K": [-0.08, -0.02, 0.08, 0.47], "600 K": [-0.16, -0.09, 0.06, 0.46], "900 K": [-0.16, -0.13, 0.03, 0.45]}, "conductivity_mass_in_electron_masses": {"300 K": [0.47, 0.47, 0.49, 0.6], "600 K": [0.49, 0.49, 0.5, 0.61], "900 K": [0.51, 0.51, 0.52, 0.62]}, "seebeck_mass_in_electron_masses": {"300 K": [0.79, 0.78, 0.76, null], "600 K": [0.75, 0.75, 0.72, 0.66], "900 K": [0.72, 0.72, 0.7, 0.66]}, "highest_power_factor_over_relaxation_time_1e10_W_per_m_K2_s": {"300 K": 6.1, "600 K": 14, "900 K": 23}, "doping_at_that_power_factor_per_cm3": {"300 K": 5e+19, "600 K": 1e+20, "900 K": 2e+20}, "seebeck_coefficient_at_that_power_factor_microvolt_per_K": {"300 K": 141, "600 K": 152, "900 K": 142}, "gap_of_these_bands_eV": 0.38}, "structure": {"cell": {"a": 3.591, "c": 26.787}, "sites": [["Ge", "3a", 0, 0, 0], ["Ge", "3a", 0, 0, 0.164], ["Se", "3a", 0, 0, 0.5513], ["S", "3a", 0, 0, 0.3819]], "relaxed_in": "r²SCAN+rVV10", "starting_structure": "a calculated one from the Alexandria database"}, "ground_state": {"method": "r²SCAN+rVV10", "program": "dft", "energy_above_hull_meV_per_atom": 96, "magnetic_order": "none"}, "notes_on_the_results": {"notes": ["The undoped crystal's own electrons and holes change the coefficient by 10 μV/K or more up to 10¹⁹ per cm³ at 600 K and up to 10²⁰ at 900 K, and the second set's often at heavier doping and lower temperature too. Those values, of which some even have their sign reversed, hang on the gap, and on giving electrons and holes the same relaxation time. r²SCAN usually makes a gap too narrow. HSE06 gives these bands a gap of 0.64 eV.", "The bands have a gap of 0.38 eV, against a gap of 0.42 eV without spin–orbit coupling.", "Within 0.3 eV of their top, the valence bands have maxima at a point near k = (0.04, 0.02, 0) (one valley, in one spin–orbit branch). Here k is in the reciprocal axes of the conventional cell. Valleys with a barrier of under 15 meV between them count as one. Where the coupling parts the spins, a valley that is named for a point may lie beside it. Where two bands cross, the interpolation can make the crossing look like a valley.", "The sums count the calculated bands' states within 1.2 eV of the band edges, with BoltzTraP2's limit on the Fermi function's argument (fd._FD_XMAX) set to 60. For the second set, our script finds the mean squared velocity at each energy in bins of 0.005 meV, on up to eight randomly shifted k-meshes.", "BoltzTraP2 interpolated the bands from 854 k-points that symmetry leaves distinct, and misses further points near the edges by about 1 meV. The crystal's lattice planes lie up to 8.9 Å apart, so each k-point near a band edge was put on a line of 12 across the zone, at right angles to those planes. As a check, the sums were repeated with lines of half as many, and with a Fourier series that is smoother from one line to the next, each time with other random shifts. That changes the given tables of Seebeck coefficients and conductivities by 5% or less, with a coefficient's size taken as at least 86 μV/K and at most 500. Any that it changes by over 5%, or doesn't give, is null, as is an axis's coefficient wherever its conductivity is. So is any mass or power factor that rests on one, or itself changes by over 10%, or whose best doping isn't settled.", "The undoped values hang on the gap, and the coefficient above all on the assumption that electrons and holes have the same relaxation time. At 600 and 900 K the two sets disagree even in its sign, so the bands alone don't settle it. At 300 K they hold only for a perfect crystal, since a real one's defects can outnumber so few carriers.", "The remaining notes are on the crystal's structure and ground state.", "Another structure of this formula, one from the Materials Project in space group Pmc2_1, lies 65 meV per atom below the crystal.", "In r²SCAN+rVV10, a gap as narrow as this crystal's is often half the real one, or less."]}, "run_times": {"this_property": ["r²SCAN single point, 2 runs (4 atoms): 6 s (100 k-points) and 9 s (432 k-points) on 4 vCPUs (AMD EPYC).", "r²SCAN single point with band energies, 2 runs (4 atoms, 338 k-points): 9 s (bands at 26 k-points) and 13 s (bands at 145 k-points) on 4 vCPUs (AMD EPYC).", "r²SCAN+SOC single point with band energies (4 atoms, 256 k-points, bands at 49 k-points): 20 s on 4 vCPUs (AMD EPYC).", "r²SCAN+SOC single point with band energies, 2 runs (4 atoms, 256 k-points): 11 s (bands at 130 k-points) and 13 s (bands at 177 k-points) on 16 vCPUs (AMD EPYC).", "r²SCAN+SOC single point with band energies, 3 runs (4 atoms, 256 k-points): from 99 s (bands at 182 k-points) to 1.8 min (bands at 181 k-points) on 4 vCPUs (Intel Xeon), summing to 5.1 min.", "BoltzTraP2, band interpolation and Boltzmann transport, 3 runs (4 atoms, 6 bands): from 12 s (854 irreducible k-points) to 20 s (733 irreducible k-points) on 4 vCPUs (AMD EPYC), summing to 47 s.", "BoltzTraP2, band interpolation and search for valleys (4 atoms, 6 bands, 316 irreducible k-points): 6 s on 4 vCPUs (AMD EPYC).", "Together these used 34 vCPU-minutes."]}}